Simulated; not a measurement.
{"formula": "K2Mn(SeO4)2·2H2O", "space_group": "P-1", "property": "band gap", "method": {"name": "HSE06, without phonons or spin–orbit coupling", "program": "dft", "known_error": "We have no test on such salts of divalent manganese, and in our tests on ten ionic halides without moments, to which it gave 4 to 6 eV, HSE06 was 1.1 to 2.6 eV narrower than the measured band gap."}, "notes": ["Whether the gap is direct is judged in the zone of the magnetic cell, which is twice as large as the crystal's primitive cell and folds its bands.", "Excitations within a partly filled d shell can absorb light far below this gap.", "The remaining notes are on the crystal's structure and ground state.", "r²SCAN+U can choose the wrong magnetic order, or give one to a crystal that really has none."], "structure": {"cell": {"a": 5.669, "b": 6.516, "c": 7.494, "alpha": 109.82, "beta": 97.27, "gamma": 105.22}, "sites": [["K", "2i", 0.2762, 0.6802, 0.2688], ["Mn", "1a", 0, 0, 0], ["H", "2i", 0.1324, -0.0163, 0.6801], ["H", "2i", 0.1478, 0.1546, 0.3976], ["Se", "2i", 0.3653, 0.6915, 0.7723], ["O", "2i", 0.0331, 1.0085, 0.2988], ["O", "2i", 0.1577, 0.7186, 0.9094], ["O", "2i", 0.269, 0.4273, 0.6091], ["O", "2i", 0.3967, 0.881, 0.6697], ["O", "2i", 0.3627, 0.2635, 0.0847]], "relaxed_in": "r²SCAN+U (U = 1.7 eV on Mn)", "starting_structure": "a measured one from the Crystallography Open Database"}, "values": {"band_gap_eV": 4.22, "gap_type": "direct", "least_direct_gap_eV": 4.22, "sizes_of_the_largest_moments_within_atomic_spheres_μB": {"Mn": 4.28}}, "ground_state": {"method": "r²SCAN+U", "program": "dft", "energy_above_hull_meV_per_atom": 0, "band_gap_eV": 3.1, "magnetic_order": "antiferromagnetic"}, "run_times": {"this_property": ["HSE06 single point with band energies (38 atoms, 18 k-points, bands at 6 k-points, spin-polarised): 91 s on 16 vCPUs (AMD EPYC)."]}}